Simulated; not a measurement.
{"formula": "RbLaO2", "space_group": "R-3m", "property": "band gap", "method": {"name": "HSE06, without phonons or spin–orbit coupling, but for the values that name the coupling", "program": "dft"}, "notes": ["Coordinates of k are in the reciprocal axes of the conventional cell."], "structure": {"cell": {"a": 3.738, "c": 19.607}, "sites": [["Rb", "3a", 0, 0, 0], ["La", "3b", 0, 0, 0.5], ["O", "6c", 0, 0, 0.2275]], "relaxed_in": "r²SCAN", "starting_structure": "a measured one from the Crystallography Open Database"}, "values": {"band_gap_eV": 4.86, "gap_type": "direct", "valence_top_at": "zone-boundary point k = (0, 0.5, 1)", "conduction_bottom_at": "zone-boundary point k = (0, 0.5, 1)", "least_direct_gap_eV": 4.86, "band_gap_with_spin_orbit_eV": 4.78}, "ground_state": {"method": "r²SCAN", "program": "dft", "energy_above_hull_meV_per_atom": 0, "band_gap_eV": 3.87, "magnetic_order": "none"}, "notes_on_the_results": {"notes": ["The gap with spin–orbit coupling is HSE06's, less the 0.08 eV that the coupling takes from the gap in r²SCAN on this structure."], "on_the_method": {"known_error": "In our tests on crystals other than halides to which it gave 4 to 6 eV, HSE06 missed 14 measured band gaps by 0.4 eV on average, nearly always too narrow, and 28 edges of absorption by as much, either way."}}, "run_times": {"this_property": ["HSE06 single point with band energies (4 atoms, 64 k-points, bands at 3 k-points): 7 s on 16 vCPUs (AMD EPYC).", "r²SCAN+SOC single point with band energies (4 atoms, 108 k-points, with a search for the band edges over many further k-points): 8 s on 4 vCPUs (AMD EPYC).", "Together these used 2.4 vCPU-minutes.", "Of these, the runs added for a study of the band edges with spin–orbit coupling (methods run: r²SCAN+SOC) used 32 vCPU-seconds.", "A calculation may also rest on runs that weren't added for it."]}}